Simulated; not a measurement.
{"formula": "NbTe4", "space_group": "P4/mcc", "property": "relaxed structure and formation energy", "method": {"name": "r²SCAN+rVV10", "program": "dft", "known_error": "On compounds with a large volume per atom in our tests, it missed measured formation enthalpies by 0.06 eV per atom and volumes by 1.7% on average. Its competing phases and elements may have used one too. Put on one zero, their energies agreed within 0.13 meV per atom in nine of ten, but about one magnetic run in fifty ended in another state."}, "notes": ["A learned potential took the relaxation's first steps, and DFT finished it. No distortion of lower symmetry was looked for, except any that an order of spins or orbitals brings, so the crystal may be unstable against one.", "The values with spin–orbit coupling rest on a further run, with no atom moved. All the others leave it out.", "The hull is built from a list of measured and predicted phases of these elements, in the same method. Most of those were relaxed by a learned potential and then loosely by DFT, which in a few left the potential's cell as it was.", "In our tests the cohesive energies of 22 transition metals missed by 0.4 eV per atom on average, and a compound carries its elements' errors in proportion.", "The states at the Fermi level are averaged over about 0.1 eV.", "The formation energy is relative to bcc Nb and trigonal Te.", "A real form can lie above another if it is made at high pressure or temperature. DFT can also misrank two forms, as r²SCAN puts rutile above anatase, and hcp Co above bcc."], "structure": {"cell": {"a": 6.54, "c": 6.884}, "sites": [["Nb", "2a", 0, 0, 0.25], ["Te", "8m", 0.1424, 0.3258, 0]], "relaxed_in": "r²SCAN+rVV10", "before_relaxation": {"source": "a calculated one from the Materials Project", "space_group": "P4/mcc", "cell": {"a": 6.622, "c": 6.946}, "sites": [["Nb", "2a", 0, 0, 0.25], ["Te", "8m", 0.1386, 0.3234, 0]]}}, "values": {"formation_energy_eV_per_atom": -0.367, "energy_above_hull_meV_per_atom": 18, "cohesive_energy_eV_per_atom": 3.72, "band_gap_eV": 0.0, "states_at_fermi_level_per_eV_per_atom": 0.29, "unenhanced_sommerfeld_coefficient_mJ_per_K2_per_mol_of_atoms": 0.69, "density_g_per_cm3": 6.8, "volume_Å3_per_atom": 29.44, "magnetic_order": "none", "formation_energy_with_spin_orbit_eV_per_atom": -0.363, "band_gap_with_spin_orbit_eV": 0.0, "states_at_fermi_level_with_spin_orbit_per_eV_per_atom": 0.31, "dimensions_of_bonding": 3, "is_polar": false, "nearest_neighbours_Å": {"Nb–Te": 2.89}, "neighbours": {"Nb": "8 Te at 2.89 Å and 2 Nb at 3.44 Å [NbTe₈ square antiprism]", "Te": "2 Nb at 2.89 Å and 3 Te (1 at 2.94 and 2 at 3.29 Å)"}, "lowest_mixture_of_other_formulas": [{"formula": "Nb2Te9", "space_group": "P-1", "share_of_atoms": 0.733, "formation_energy_eV_per_atom": -0.331, "structure_is_by_analogy": true}, {"formula": "NbTe3", "space_group": "Cmcm", "share_of_atoms": 0.267, "formation_energy_eV_per_atom": -0.429, "structure_is_from": "Alexandria"}], "energy_above_that_mixture_meV_per_atom": -10}, "measured": ["Measured: band gap 0 eV (metallic, no gap).", "Measured: volume 28.88 Å³/atom (diffraction).", "Measured: volume 27.67 Å³/atom (diffraction)."], "notes_on_the_results": {"notes": ["Through its 8 Te, Nb shares faces with 2 Nb.", "The crystal lies 18 meV per atom above another structure of this formula, one from the Materials Project in space group P4/ncc. That structure has a formation energy of −0.385 eV per atom and 29.6 Å³ per atom, and is listed with 60 atoms in its primitive cell. On its own mesh of k-points, that structure's gap is zero in r²SCAN+rVV10.", "The relaxed crystal is itself among the listed phases, one from the Materials Project, and the Materials Project or the COD lists a sample in its space group.", "No lower state came from starting with parallel or opposed spins.", "Its electrons could fill whole bands, but these overlap the next by at least 0.76 eV."]}, "run_times": {"relaxation_and_ground_state": ["r²SCAN+rVV10 single point, 8 runs: from 6 s (10 atoms, 128 k-points, light settings) to 83 s (20 atoms, 64 k-points, spin-polarised, light settings) on 4 vCPUs, summing to 4.5 min.", "r²SCAN+rVV10 single point, 4 runs: from 3 s (10 atoms, 108 k-points, light settings) to 7 s (20 atoms, 54 k-points, spin-polarised, light settings) on 16 vCPUs (AMD EPYC), summing to 20 s.", "r²SCAN+rVV10 relaxation (10 atoms, 128 k-points, 7 steps): 43 s on 4 vCPUs (Intel Xeon Platinum 8375C).", "r²SCAN+rVV10 single point with band energies (10 atoms, 150 k-points, bands at 98 k-points): 3 s on one H100 GPU.", "r²SCAN+rVV10 single point with density of states (10 atoms, 5×5×5 k-mesh, 10×10×10 k-mesh for the density of states): 7 s on 16 vCPUs (AMD EPYC).", "r²SCAN+rVV10+SOC single point with density of states (10 atoms, 5×5×5 k-mesh, 10×10×10 k-mesh for the density of states): 4 s on one H100 GPU.", "Together these used 28 vCPU-minutes and 7 s of an H100."]}}